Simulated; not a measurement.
{"material": "P4₂/mnm IrO₂(100) on R-3m PtCoO₂(01-12)", "family": "joints between two conductors", "design": {"substrate": "PtCoO2", "film": "IrO2", "fit": 1}, "method": "One abrupt interface between two stoichiometric slabs in vacuum, at 0 K, with the film strained to the substrate. Indices are on the axes of each space group's standard setting. Each crystal was relaxed beforehand in r²SCAN+rVV10 in VASP. The learned potential PET-MAD ranked its faces and endings, and with D3 chose the arrangement, and but for magnetic metals and some other magnets set the film's thinning and inner displacements and each slab's far face, which DFT holds as they are. r²SCAN+rVV10 in our DFT code (PAW, 480 eV, dipole correction) relaxed up to 6 Å on each side of the interface, and the same atoms of each slab alone, for up to three pairs of endings. The values are those of the pair with the highest work of separation less the cost of its two cuts, which is the potential's less what the bare slabs gain in DFT.", "check_against_measurements": {"summary": "The works were compared with published values for 30 pairs. The 6 pairs of solid elements, whose values rest on estimated surface energies, were 0.27 J/m² off (root mean square), but the 24 of a metal on a carbide, nitride or boride, mostly measured as liquid drops and then raised by 28% (the median by which the solid metals' calculated surface energies exceed their liquids' measured surface tensions), were 1.3 J/m² too high on average, and their differences hardly beat predicting none (1.15 against 1.26 J/m²). The work functions of 41 faces, nearly all of elements, were 0.31 eV off, and 0.11 eV too low on average. Works between other compounds, and the distance, are unchecked. About a fifth of the library was added after this comparison: most of its magnets, ordered alloys and semimetals, every crystal of over 24 atoms, and those with Pr, Nd or a noble gas.", "properties": {"work of separation": {"bar": "missed, with an error in a change of 1.18 J/m², against a bar of 0.45 and 1.44 for predicting no change", "least_change_taken_as_resolved": "1.45 J/m²"}, "contact potential": {"bar": "missed, with an error in a change of 0.41 eV, against a bar of 0.30 and 0.82 for predicting no change", "least_change_taken_as_resolved": "0.45 eV"}}}, "warnings": ["Nothing tests how far the two crystals would react in time, or whether this interface could be grown. Other faces, endings or oxygen contents can give very different values."], "substrate": {"formula": "PtCoO2", "space_group": "R-3m", "lattice_lengths_A": [2.815, 2.815, 17.819], "face": "(01-12)", "cells_in_the_ending": 1, "outer_planes_before_relaxing": "O, PtCo at 0.5 Å, O at 1.1 Å, O at 2.4 Å", "on_the_relaxed_bare_face": "each element's outermost atom lies at a depth of 0.0 Å for O, 0.5 Å for Co and 0.6 Å for Pt", "bare_work_function_eV": 4.97}, "film": {"formula": "IrO2", "space_group": "P4_2/mnm", "lattice_lengths_A": [4.47, 4.47, 3.159], "face": "(100)", "cells_in_the_ending": 1, "outer_planes_before_relaxing": "O, Ir at 0.9 Å, O at 1.7 Å, O at 2.2 Å", "on_the_relaxed_bare_face": "each element's outermost atom lies at a depth of 0.0 Å for O and 1.0 Å for Ir", "note": "The lattice lengths are the unstrained crystal's, and the bare levels the strained film's.", "bare_work_function_eV": 6.29}, "fit": "6 cells of IrO₂(100) on 5 of PtCoO₂(01-12), with [001] along [01-1-1], in 86.7 Å² and 208 atoms; the film is strained by +5.0% and −2.5% in the plane and −2.2% along its normal", "values": {"work_of_separation_J_per_m2": 2.04, "shortest_distance_across_A": 1.83, "contact_potential_eV": 1.32}, "standard_errors": {}, "definitions": {"work_of_separation_J_per_m2": "The energy to part the interface into two relaxed slabs, with the film still strained.", "shortest_distance_across_A": "The shortest distance between an atom of the substrate and one of the film.", "contact_potential_eV": "The film's work function less the substrate's, on the bare faces that join."}, "search": ["the learned potential PET-MAD, with D3's dispersion, relaxed 32 placings, and has a work of separation of 1.76 J/m² for this one", "PtCoO₂ ends, before relaxing and in one cell of its face, in O, PtCo at 0.5 Å, O at 1.1 Å, O at 2.4 Å", "IrO₂ ends, before relaxing and in one cell of its face, in O, Ir at 0.9 Å, O at 1.7 Å, O at 2.2 Å"], "other_endings": [], "bonding": "shortest distance across 1.83 Å (O–Co, the film's atom first); contacts within 1.17 times their covalent radii and 0.7 Å of both atoms' shortest: O–Co 3.5 per nm² at 1.83–1.87 Å, Ir–O 3.5 per nm² at 2.06–2.14 Å, O–Pt 3.5 per nm² at 2.14–2.27 Å, Ir–Pt 3.5 per nm² at 2.78–2.90 Å", "structure": {"cell_A": [[0.0, 6.158, 0.0], [-14.077, 0.0, 0.0], [0.0, 0.0, 38.4]], "symbols": "O Co Pt O O Co Pt O O Co Pt O O Co Pt O O Co Pt O O Co Pt O O Co Pt O O Co Pt O O Co Pt O O Co Pt O O Co Pt O O Co Pt O O Co Pt O O Co Pt O O Co Pt O O Co Pt O O Co Pt O O Co Pt O O Co Pt O O Co Pt O O Co Pt O O Co Pt O O Co Pt O O Co Pt O O Co Pt O O Ir O O Ir O O Ir O O Ir O O Ir O O Ir O O Ir O O Ir O O Ir O O Ir O O Ir O O Ir O O Ir O O Ir O O Ir O O Ir O O Ir O O Ir O O Ir O O Ir O O Ir O O Ir O O Ir O O Ir O O Ir O O Ir O O Ir O O Ir O O Ir O O Ir O O Ir O O Ir O O Ir O O Ir O O Ir O O Ir O", "substrate_atoms": 100, "positions_from_the_learned_potential_A": [[-9.85, 2.41, 6.98], [-11.26, 3.49, 7.49], [-9.85, 0.53, 7.53], [-9.85, 4.72, 7.95], [-11.26, 3.09, 9.29], [-9.85, 4.24, 9.79], [-11.26, 1.15, 9.84], [-11.26, 5.38, 10.33], [-9.85, 3.73, 11.62], [-11.26, 4.87, 12.14], [-9.85, 1.79, 12.14], [-9.85, 6.02, 12.69], [-11.25, 4.38, 13.96], [-9.85, 5.51, 14.54], [-11.23, 2.43, 14.46], [-11.23, 0.5, 15.0], [-9.87, 5.03, 16.42], [-11.37, 0.01, 16.83], [-9.96, 3.09, 16.93], [-10.07, 1.18, 17.63], [-7.04, 2.41, 6.98], [-8.44, 3.49, 7.49], [-7.04, 0.53, 7.53], [-7.04, 4.72, 7.95], [-8.45, 3.09, 9.29], [-7.04, 4.24, 9.79], [-8.45, 1.15, 9.84], [-8.45, 5.38, 10.33], [-7.04, 3.73, 11.62], [-8.45, 4.87, 12.14], [-7.04, 1.79, 12.14], [-7.04, 6.02, 12.68], [-8.45, 4.36, 13.97], [-7.07, 5.52, 14.51], [-8.46, 2.42, 14.5], [-8.47, 0.51, 15.09], [-7.07, 5.02, 16.33], [-8.43, 0.02, 16.99], [-6.98, 3.07, 16.8], [-6.86, 1.15, 17.35], [-4.22, 2.41, 6.98], [-5.63, 3.49, 7.49], [-4.22, 0.53, 7.53], [-4.22, 4.72, 7.95], [-5.63, 3.09, 9.29], [-4.22, 4.24, 9.79], [-5.63, 1.15, 9.84], [-5.63, 5.38, 10.33], [-4.22, 3.73, 11.62], [-5.63, 4.87, 12.14], [-4.22, 1.79, 12.14], [-4.23, 6.02, 12.66], [-5.64, 4.38, 13.97], [-4.21, 5.51, 14.48], [-5.64, 2.46, 14.51], [-5.64, 0.5, 15.0], [-4.19, 4.96, 16.29], [-5.58, 6.15, 16.78], [-4.16, 2.97, 16.74], [-4.24, 1.1, 17.22], [-1.41, 2.41, 6.98], [-2.81, 3.49, 7.49], [-1.41, 0.53, 7.53], [-1.41, 4.72, 7.95], [-2.81, 3.09, 9.29], [-1.41, 4.24, 9.79], [-2.82, 1.15, 9.84], [-2.81, 5.38, 10.33], [-1.41, 3.73, 11.62], [-2.82, 4.87, 12.14], [-1.41, 1.79, 12.14], [-1.41, 6.02, 12.66], [-2.81, 4.36, 13.95], [-1.41, 5.5, 14.48], [-2.79, 2.42, 14.43], [-2.8, 0.5, 14.98], [-1.41, 5.02, 16.31], [-2.83, 0.01, 16.82], [-1.33, 3.13, 16.86], [-1.37, 1.18, 17.47], [-12.67, 2.41, 6.98], [-14.07, 3.49, 7.49], [-12.67, 0.53, 7.53], [-12.67, 4.72, 7.95], [-14.08, 3.09, 9.29], [-12.67, 4.24, 9.79], [-0.0, 1.15, 9.84], [-14.08, 5.38, 10.33], [-12.67, 3.73, 11.62], [0.0, 4.87, 12.14], [-12.67, 1.79, 12.14], [-12.67, 6.02, 12.65], [-14.07, 4.37, 13.95], [-12.66, 5.52, 14.46], [-0.0, 2.44, 14.45], [-0.03, 0.51, 14.98], [-12.72, 5.0, 16.24], [-0.02, 0.03, 16.78], [-12.72, 3.03, 16.68], [-12.76, 1.16, 17.1], [-9.64, 4.28, 31.42], [-9.14, 5.81, 30.37], [-8.23, 4.27, 29.5], [-10.66, 5.82, 29.19], [-11.46, 4.28, 28.21], [-7.64, 5.81, 27.3], [-9.99, 4.27, 26.91], [-9.11, 5.82, 26.01], [-8.2, 4.27, 25.16], [-10.54, 5.81, 24.67], [-11.47, 4.27, 23.82], [-7.68, 5.81, 23.05], [-10.05, 4.28, 22.49], [-9.08, 5.82, 21.72], [-8.14, 4.28, 20.96], [-10.37, 5.83, 20.28], [-11.26, 4.25, 19.52], [-8.08, 5.76, 18.77], [-4.95, 4.28, 31.42], [-4.45, 5.81, 30.37], [-3.54, 4.27, 29.5], [-5.97, 5.82, 29.19], [-6.77, 4.28, 28.21], [-2.95, 5.81, 27.3], [-5.3, 4.27, 26.91], [-4.42, 5.82, 26.01], [-3.51, 4.27, 25.16], [-5.85, 5.81, 24.67], [-6.75, 4.27, 23.84], [-3.01, 5.8, 22.94], [-5.39, 4.27, 22.42], [-4.46, 5.82, 21.57], [-3.52, 4.29, 20.77], [-5.86, 5.83, 20.12], [-6.92, 4.27, 19.46], [-3.01, 5.71, 18.57], [-0.26, 4.28, 31.42], [-13.84, 5.81, 30.37], [-12.92, 4.27, 29.5], [-1.28, 5.82, 29.19], [-2.08, 4.28, 28.21], [-12.33, 5.81, 27.3], [-0.61, 4.27, 26.91], [-13.8, 5.82, 26.01], [-12.89, 4.27, 25.16], [-1.16, 5.81, 24.67], [-2.08, 4.27, 23.79], [-12.39, 5.81, 22.96], [-0.66, 4.26, 22.4], [-13.78, 5.81, 21.55], [-12.87, 4.28, 20.72], [-1.05, 5.78, 20.08], [-2.07, 4.19, 19.38], [-12.01, 5.73, 18.52], [-9.64, 1.2, 31.42], [-9.14, 2.74, 30.37], [-8.23, 1.19, 29.5], [-10.66, 2.74, 29.19], [-11.46, 1.2, 28.21], [-7.64, 2.74, 27.3], [-9.99, 1.2, 26.91], [-9.11, 2.74, 26.01], [-8.2, 1.19, 25.16], [-10.54, 2.73, 24.67], [-11.47, 1.19, 23.83], [-7.68, 2.74, 23.05], [-10.02, 1.19, 22.53], [-9.08, 2.73, 21.73], [-8.06, 1.2, 21.02], [-10.42, 2.7, 20.35], [-11.3, 1.19, 19.42], [-8.02, 2.82, 18.7], [-4.95, 1.2, 31.42], [-4.45, 2.74, 30.37], [-3.54, 1.19, 29.5], [-5.97, 2.74, 29.19], [-6.77, 1.2, 28.21], [-2.95, 2.74, 27.3], [-5.3, 1.2, 26.91], [-4.42, 2.74, 26.01], [-3.51, 1.19, 25.16], [-5.85, 2.73, 24.67], [-6.75, 1.19, 23.84], [-3.01, 2.73, 22.93], [-5.38, 1.19, 22.44], [-4.46, 2.73, 21.56], [-3.48, 1.17, 20.81], [-5.87, 2.72, 20.12], [-7.04, 1.19, 19.39], [-3.22, 2.76, 18.72], [-0.26, 1.2, 31.42], [-13.84, 2.74, 30.37], [-12.92, 1.19, 29.5], [-1.28, 2.74, 29.19], [-2.08, 1.2, 28.21], [-12.33, 2.74, 27.3], [-0.61, 1.2, 26.91], [-13.8, 2.74, 26.01], [-12.89, 1.19, 25.16], [-1.16, 2.73, 24.67], [-2.08, 1.19, 23.79], [-12.38, 2.73, 22.95], [-0.65, 1.18, 22.42], [-13.78, 2.71, 21.55], [-12.79, 1.17, 20.74], [-1.1, 2.68, 20.16], [-2.16, 1.15, 19.37], [-12.29, 2.82, 18.73]], "relaxed_positions_A": [[-9.85, 2.41, 6.98], [-11.26, 3.49, 7.49], [-9.85, 0.53, 7.53], [-9.85, 4.72, 7.95], [-11.26, 3.09, 9.29], [-9.85, 4.24, 9.79], [-11.26, 1.15, 9.84], [-11.26, 5.38, 10.33], [-9.85, 3.73, 11.62], [-11.26, 4.87, 12.14], [-9.85, 1.79, 12.14], [-9.85, 6.02, 12.69], [-11.25, 4.38, 13.96], [-9.85, 5.52, 14.55], [-11.23, 2.44, 14.46], [-11.23, 0.52, 15.0], [-9.87, 5.06, 16.44], [-11.37, 0.03, 16.84], [-9.98, 3.14, 17.02], [-10.06, 1.19, 17.67], [-7.04, 2.41, 6.98], [-8.44, 3.49, 7.49], [-7.04, 0.53, 7.53], [-7.04, 4.72, 7.95], [-8.45, 3.09, 9.29], [-7.04, 4.24, 9.79], [-8.45, 1.15, 9.84], [-8.45, 5.38, 10.33], [-7.04, 3.73, 11.62], [-8.45, 4.87, 12.14], [-7.04, 1.79, 12.14], [-7.04, 6.02, 12.67], [-8.45, 4.37, 13.99], [-7.06, 5.53, 14.51], [-8.47, 2.44, 14.52], [-8.47, 0.52, 15.09], [-7.06, 5.03, 16.32], [-8.42, 0.03, 17.0], [-6.96, 3.08, 16.79], [-6.85, 1.16, 17.34], [-4.22, 2.41, 6.98], [-5.63, 3.49, 7.49], [-4.22, 0.53, 7.53], [-4.22, 4.72, 7.95], [-5.63, 3.09, 9.29], [-4.22, 4.24, 9.79], [-5.63, 1.15, 9.84], [-5.63, 5.38, 10.33], [-4.22, 3.73, 11.62], [-5.63, 4.87, 12.14], [-4.22, 1.79, 12.14], [-4.22, 6.02, 12.66], [-5.64, 4.38, 13.97], [-4.21, 5.51, 14.48], [-5.63, 2.46, 14.5], [-5.63, 0.51, 15.0], [-4.18, 4.97, 16.29], [-5.57, 6.16, 16.79], [-4.17, 2.98, 16.76], [-4.25, 1.1, 17.25], [-1.41, 2.41, 6.98], [-2.81, 3.49, 7.49], [-1.41, 0.53, 7.53], [-1.41, 4.72, 7.95], [-2.81, 3.09, 9.29], [-1.41, 4.24, 9.79], [-2.82, 1.15, 9.84], [-2.81, 5.38, 10.33], [-1.41, 3.73, 11.62], [-2.82, 4.87, 12.14], [-1.41, 1.79, 12.14], [-1.41, 6.02, 12.66], [-2.81, 4.36, 13.95], [-1.41, 5.51, 14.48], [-2.8, 2.42, 14.44], [-2.8, 0.5, 14.98], [-1.41, 5.02, 16.3], [-2.84, 0.01, 16.83], [-1.33, 3.12, 16.85], [-1.36, 1.18, 17.45], [-12.67, 2.41, 6.98], [-14.07, 3.49, 7.49], [-12.67, 0.53, 7.53], [-12.67, 4.72, 7.95], [-14.08, 3.09, 9.29], [-12.67, 4.24, 9.79], [-0.0, 1.15, 9.84], [-14.08, 5.38, 10.33], [-12.67, 3.73, 11.62], [0.0, 4.87, 12.14], [-12.67, 1.79, 12.14], [-12.67, 6.03, 12.65], [-14.07, 4.37, 13.95], [-12.66, 5.53, 14.47], [-0.01, 2.45, 14.46], [-0.03, 0.51, 14.98], [-12.7, 5.01, 16.24], [-0.01, 0.03, 16.78], [-12.71, 3.03, 16.68], [-12.77, 1.16, 17.11], [-9.6, 4.23, 31.37], [-9.1, 5.77, 30.32], [-8.19, 4.23, 29.45], [-10.62, 5.77, 29.14], [-11.42, 4.23, 28.16], [-7.6, 5.77, 27.26], [-9.95, 4.23, 26.86], [-9.07, 5.77, 25.97], [-8.16, 4.22, 25.12], [-10.5, 5.76, 24.63], [-11.43, 4.22, 23.78], [-7.63, 5.76, 23.01], [-9.99, 4.22, 22.46], [-9.04, 5.77, 21.67], [-8.06, 4.24, 20.93], [-10.32, 5.75, 20.24], [-11.21, 4.18, 19.43], [-8.05, 5.72, 18.75], [-4.91, 4.23, 31.37], [-4.41, 5.77, 30.32], [-3.5, 4.23, 29.45], [-5.93, 5.77, 29.14], [-6.73, 4.23, 28.16], [-2.91, 5.77, 27.26], [-5.26, 4.23, 26.86], [-4.38, 5.77, 25.97], [-3.47, 4.22, 25.12], [-5.81, 5.76, 24.63], [-6.71, 4.22, 23.8], [-2.97, 5.76, 22.9], [-5.33, 4.22, 22.38], [-4.42, 5.76, 21.53], [-3.44, 4.24, 20.76], [-5.8, 5.76, 20.09], [-6.86, 4.2, 19.39], [-3.0, 5.67, 18.58], [-0.22, 4.23, 31.37], [-13.8, 5.77, 30.32], [-12.88, 4.23, 29.45], [-1.24, 5.77, 29.14], [-2.04, 4.23, 28.16], [-12.29, 5.77, 27.26], [-0.57, 4.23, 26.86], [-13.76, 5.77, 25.97], [-12.85, 4.22, 25.12], [-1.12, 5.76, 24.63], [-2.04, 4.22, 23.75], [-12.34, 5.76, 22.92], [-0.61, 4.21, 22.38], [-13.74, 5.76, 21.53], [-12.78, 4.24, 20.73], [-0.99, 5.73, 20.07], [-2.0, 4.15, 19.34], [-12.03, 5.69, 18.52], [-9.6, 1.15, 31.37], [-9.1, 2.69, 30.32], [-8.19, 1.15, 29.45], [-10.62, 2.69, 29.14], [-11.42, 1.15, 28.16], [-7.6, 2.69, 27.26], [-9.95, 1.15, 26.86], [-9.07, 2.69, 25.97], [-8.16, 1.14, 25.12], [-10.5, 2.68, 24.63], [-11.43, 1.15, 23.78], [-7.62, 2.69, 23.0], [-9.98, 1.14, 22.49], [-9.04, 2.68, 21.69], [-8.03, 1.14, 20.99], [-10.38, 2.65, 20.31], [-11.27, 1.14, 19.44], [-8.01, 2.73, 18.77], [-4.91, 1.15, 31.37], [-4.41, 2.69, 30.32], [-3.5, 1.15, 29.45], [-5.93, 2.69, 29.14], [-6.73, 1.15, 28.16], [-2.91, 2.69, 27.26], [-5.26, 1.15, 26.86], [-4.38, 2.69, 25.97], [-3.47, 1.14, 25.12], [-5.81, 2.68, 24.63], [-6.71, 1.14, 23.8], [-2.97, 2.68, 22.9], [-5.33, 1.14, 22.4], [-4.41, 2.68, 21.52], [-3.44, 1.12, 20.78], [-5.81, 2.66, 20.09], [-6.96, 1.13, 19.39], [-3.17, 2.71, 18.75], [-0.22, 1.15, 31.37], [-13.8, 2.69, 30.32], [-12.88, 1.15, 29.45], [-1.24, 2.69, 29.14], [-2.04, 1.15, 28.16], [-12.29, 2.69, 27.26], [-0.57, 1.15, 26.86], [-13.76, 2.69, 25.97], [-12.85, 1.14, 25.12], [-1.12, 2.68, 24.63], [-2.04, 1.14, 23.75], [-12.34, 2.69, 22.91], [-0.61, 1.14, 22.38], [-13.74, 2.67, 21.53], [-12.76, 1.12, 20.73], [-1.04, 2.63, 20.14], [-2.1, 1.11, 19.38], [-12.29, 2.75, 18.76]], "largest_force_eV_per_A": 0.068}, "run_times": ["structure search with the learned potential PET-MAD and D3 (208 atoms): 612 s on 16 vCPUs (AMD EPYC).", "r²SCAN+rVV10 relaxation of a slab in our DFT code, 3 runs (100 to 208 atoms): 166 to 2,523 s each on 16 vCPUs (Intel Xeon).", "r²SCAN+rVV10 single point of a slab in our DFT code, 3 runs (100 to 208 atoms): 111 to 524 s each on 16 vCPUs (Intel Xeon)."]}